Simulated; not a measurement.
{"formula": "Ag3VSe2S2", "space_group": "Cmm2", "property": "dielectric response", "method": {"name": "r²SCAN perturbation theory for the field, and r²SCAN+rVV10 finite displacements for the vibrations, at 0 K", "program": "dft", "known_error": "In our tests against measurements, in r²SCAN, electronic permittivities over 5, in transition metals' compounds, were typically 16% too high (12 crystals), and static ones under 20 in those compounds were 13% off (10, mostly measured at room temperature)."}, "notes": ["In our tests on crystals that have gaps under 1.5 eV and no Pb or Bi, the electronic permittivity was up to 40% off.", "The indices and the reflectance, at normal incidence, hold well below the gap and above the vibrations, and the polarisability is by Clausius and Mossotti's relation. A single permittivity is a mean over directions, and the single index and the reflectance follow from the mean electronic permittivity. The principal indices are listed lowest first, and the birefringence is their spread.", "Tensors have x along a and y in the plane of a and b, and a Born tensor is that of the atom at its site's listed position, with a row for each direction of the field. An element's sites are numbered in the structure's order.", "The listed frequencies are harmonic, at Γ and transverse, with each degenerate set given once. Stability away from Γ wasn't calculated.", "The static permittivity is for a cell that keeps its shape, so it leaves out any part from a piezoelectric strain.", "The remaining notes are on the crystal's structure and ground state.", "r²SCAN+rVV10 puts Cu's and Ag's filled d levels too high, so such a compound's gap is typically 0.6 to 1.1 eV too narrow, and can close."], "caution": "Some of these results are doubtful; see the notes after them.", "structure": {"cell": {"a": 8.184, "b": 8.775, "c": 5.996}, "sites": [["Ag", "2a", 0, 0, 0], ["Ag", "4c", 0.25, 0.25, 0.5033], ["V", "2a", 0, 0, 0.4994], ["Se", "4d", 0.2411, 0, 0.7286], ["S", "4e", 0, 0.2061, 0.2837]], "relaxed_in": "r²SCAN+rVV10", "starting_structure": "a calculated one from the Open Quantum Materials Database"}, "values": {"static_permittivity": 6.43, "electronic_permittivity": 5.9, "ionic_permittivity": 0.53, "refractive_index": 2.43, "principal_refractive_indices": [2.408, 2.415, 2.465], "birefringence": 0.057, "reflectance_below_the_gap": 0.174, "electronic_polarisability_Å3_per_formula_unit": 31.9, "static_permittivity_tensor": [[6.27, 0, 0], [0, 6.69, 0], [0, 0, 6.33]], "electronic_permittivity_tensor": [[5.8, 0, 0], [0, 6.08, 0], [0, 0, 5.83]], "born_charges_e": [{"site": "Ag1", "mean": 0.31, "tensor": [[0.43, 0, 0], [0, 0.34, 0], [0, 0, 0.17]]}, {"site": "Ag2", "mean": 0.32, "tensor": [[0.19, -0.08, 0], [-0.17, 0.39, 0], [0, 0, 0.38]]}, {"site": "V", "mean": 1.65, "tensor": [[1.47, 0, 0], [0, 1.86, 0], [0, 0, 1.62]]}, {"site": "Se", "mean": -0.61, "tensor": [[-1.17, 0, -0.76], [0, -0.1, 0], [-0.81, 0, -0.56]]}, {"site": "S", "mean": -0.68, "tensor": [[0.04, 0, 0], [0, -1.38, 1.02], [0, 0.95, -0.71]]}], "infrared_active_frequencies_cm-1": [30, 34, 98, 103, 108, 128, 128, 136, 179, 192, 195, 250, 261, 265, 305, 319, 386, 397], "permittivity_that_each_adds": [0.0, 0.01, 0.05, 0.03, 0.0, 0.05, 0.03, 0.08, 0.0, 0.0, 0.0, 0.01, 0.04, 0.0, 0.0, 0.04, 0.07, 0.11], "other_optical_frequencies_cm-1": [32, 176, 277], "highest_polar_longitudinal_frequency_cm-1": 408}, "ground_state": {"method": "r²SCAN+rVV10", "program": "dft", "energy_above_hull_meV_per_atom": 102, "magnetic_order": "none"}, "notes_on_the_results": {"notes": ["The least direct gap is only 1.02 eV in r²SCAN+rVV10, whose gaps are usually too narrow, so the electronic permittivity and the figures that grow with it may be too large. In our tests r²SCAN's ε∞ was 7% above measurement in GaAs, but 29% in Cu₂O, whose band edge has d states.", "Of the 0.53 that the ions add to the mean permittivity, 0.11 comes from the vibration at 397 cm⁻¹ (kinetic energy 53% V and 46% S), 0.08 from that at 136 cm⁻¹ (36% Ag, 31% S and 29% V) and 0.07 from that at 386 cm⁻¹ (59% S and 40% V). The polar vibrations' mean frequency, weighted by what each adds and taken over inverse squares, is 160 cm⁻¹. That leaves out those under 98 cm⁻¹, which together add only 0.01.", "The lowest optical vibration's kinetic energy is 75% Ag and 21% Se, and the highest one's 53% V and 46% S."]}, "run_times": {"this_property": ["r²SCAN+rVV10 finite-difference Γ-point phonons with their ground state (8 atoms, 108 k-points): 73 s on 16 vCPUs (AMD EPYC).", "r²SCAN DFPT permittivity and Born charges with their ground state (8 atoms, 108 k-points, further k-points of its own for the field's response): 19 s on 16 vCPUs (AMD EPYC).", "Together these used 25 vCPU-minutes."]}}